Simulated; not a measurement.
{"formula": "HgRh(SO4)2", "space_group": "P-1", "property": "band gap", "method": {"name": "HSE06, without phonons or spin–orbit coupling, but for the values that name the coupling", "program": "dft", "known_error": "We have no test on such magnets, and in our tests on 44 magnetic insulators of 3d metals HSE06 missed the measured gap by 0.7 eV on average."}, "notes": ["Whether the gap is direct is judged in the zone of the magnetic cell, which is twice as large as the crystal's primitive cell and folds its bands.", "That is with the moments along c, and is only an estimate, since a magnet's band edges may be other states in the two methods.", "The remaining notes are on the crystal's structure and ground state.", "r²SCAN can choose the wrong magnetic order, or give one to a crystal that really has none."], "structure": {"cell": {"a": 4.756, "b": 4.807, "c": 7.899, "alpha": 84.79, "beta": 85.87, "gamma": 64.7}, "sites": [["Hg", "1a", 0, 0, 0], ["Rh", "1b", 0, 0, 0.5], ["S", "2i", 0.3701, 0.3764, 0.3036], ["O", "2i", 0.2421, 0.2577, 0.4541], ["O", "2i", 0.2633, 0.3556, 0.1406], ["O", "2i", 0.278, 0.7972, 0.7013], ["O", "2i", 0.2997, 0.706, 0.3312]], "relaxed_in": "r²SCAN", "starting_structure": "a calculated one from the Alexandria database"}, "values": {"band_gap_eV": 1.49, "gap_type": "indirect", "least_direct_gap_eV": 1.61, "band_gap_with_spin_orbit_eV": 1.49, "sizes_of_the_largest_moments_within_atomic_spheres_μB": {"Hg": 0.37}}, "ground_state": {"method": "r²SCAN", "program": "dft", "energy_above_hull_meV_per_atom": 77, "band_gap_eV": 0.65, "band_gap_with_spin_orbit_eV": 0.65, "magnetic_order": "antiferromagnetic"}, "notes_on_the_results": {"notes": ["Spin–orbit coupling doesn't change the gap in r²SCAN on this structure, and so is taken not to change HSE06's.", "The remaining notes are on the crystal's structure and ground state.", "The crystal's relaxation began in space group C2/m with 12 atoms in the primitive cell, and didn't keep that symmetry."]}, "run_times": {"this_property": ["HSE06 single point with band energies (24 atoms, 30 k-points, bands at 10 k-points, spin-polarised): 2.2 min on 16 vCPUs (Intel Xeon)."]}}